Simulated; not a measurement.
{"formula": "YSc3Rh2", "space_group": "Pmc2_1", "property": "relaxed structure and formation energy", "method": {"name": "r²SCAN", "program": "dft", "known_error": "On alloys and other crystals with few anions or none in our tests, it missed measured formation enthalpies by 0.05 eV per atom and volumes by 1.5% on average. Its competing phases and elements may have used any of our builds. Put on one zero, their energies agreed within 0.13 meV per atom in nine of ten, but about one magnetic run in fifty ended in another state."}, "notes": ["A learned potential took the relaxation's first steps, and DFT finished it. No distortion of lower symmetry was looked for, except any that an order of spins or orbitals brings, so the crystal may be unstable against one.", "The hull is built from a list of measured and predicted phases of these elements, in the same method. Most of those were relaxed by a learned potential and then loosely by DFT, which in a few left the potential's cell as it was.", "In our tests the cohesive energies of 22 transition metals missed by 0.4 eV per atom on average, and a compound carries its elements' errors in proportion.", "The states at the Fermi level are averaged over about 0.1 eV.", "A label such as Sc1 counts that element's sites, in the structure's order.", "The formation energy is relative to hcp Y (ferromagnetic in r²SCAN, unlike the real metal; the moments lower that metal by about 40 meV per Y atom), hcp Sc (ferromagnetic in r²SCAN, unlike the real metal; the moments lower that metal by about 40 meV per Sc atom) and fcc Rh.", "Our list of phases has no other structure of this formula, so none was compared."], "structure": {"cell": {"a": 4.16, "b": 8.687, "c": 6.973}, "sites": [["Y", "2a", 0, 0.0773, 0], ["Sc", "2a", 0, 0.3333, 0.3614], ["Sc", "2b", 0.5, 0.1936, 0.6486], ["Sc", "2b", 0.5, 0.4182, 0.0187], ["Rh", "2a", 0, 0.3534, 0.7608], ["Rh", "2b", 0.5, 0.1582, 0.2666]], "relaxed_in": "r²SCAN", "before_relaxation": {"source": "a calculated one from the Alexandria database", "space_group": "Pmc2_1", "cell": {"a": 4.322, "b": 8.458, "c": 6.929}, "sites": [["Y", "2a", 0, 0.0768, 0], ["Sc", "2a", 0, 0.3332, 0.3701], ["Sc", "2b", 0.5, 0.1893, 0.6554], ["Sc", "2b", 0.5, 0.4199, 0.0303], ["Rh", "2a", 0, 0.3538, 0.7647], ["Rh", "2b", 0.5, 0.1574, 0.2693]]}}, "values": {"formation_energy_eV_per_atom": -0.704, "energy_above_hull_meV_per_atom": 25, "cohesive_energy_eV_per_atom": 5.22, "band_gap_eV": 0.0, "states_at_fermi_level_per_eV_per_atom": 0.93, "unenhanced_sommerfeld_coefficient_mJ_per_K2_per_mol_of_atoms": 2.19, "density_g_per_cm3": 5.66, "volume_Å3_per_atom": 21.0, "magnetic_order": "none", "dimensions_of_bonding": 3, "is_polar": true, "nearest_neighbours_Å": {"Sc–Rh": 2.62, "Y–Rh": 2.88}, "neighbours": {"Y": "5 Rh (2 at 2.88, 1 at 2.92 and 2 at 3.34 Å) and 8 Sc at 3.31 to 3.70 Å", "Sc1": "4 Rh (2 at 2.66, 1 at 2.79 and 1 at 2.81 Å), 6 Sc (2 at 3.13, 2 at 3.19 and 2 at 3.25 Å) and 2 Y at 3.36 and 3.70 Å", "Sc2": "4 Rh (2 at 2.62, 1 at 2.68 and 1 at 3.17 Å), 4 Sc (2 at 3.13, 1 at 3.24 and 1 at 3.49 Å) and 4 Y (2 at 3.31 and 2 at 3.37 Å)", "Sc3": "5 Rh (2 at 2.81, 1 at 2.84 and 2 at 3.33 Å), 6 Sc at 3.19 to 3.49 Å and 2 Y at 3.62 Å", "Rh1": "8 Sc (6 at 2.62 to 2.81 and 2 at 3.33 Å) and 1 Y at 2.92 Å", "Rh2": "5 Sc at 2.66 to 3.17 Å and 4 Y (2 at 2.88 and 2 at 3.34 Å)"}, "shortest_distances_of_other_pairs_Å": {"Y–Y": 3.74}, "lowest_mixture_of_other_formulas": [{"formula": "YScRh", "space_group": "Pnma", "share_of_atoms": 0.5, "formation_energy_eV_per_atom": -0.72, "structure_is_by_analogy": true}, {"formula": "Sc11Rh4", "space_group": "Fm-3m", "share_of_atoms": 0.357, "formation_energy_eV_per_atom": -0.601, "structure_is_by_analogy": true}, {"formula": "ScRh", "space_group": "Pm-3m", "share_of_atoms": 0.143, "formation_energy_eV_per_atom": -1.075, "structure_is_from": "the Materials Project"}], "energy_above_that_mixture_meV_per_atom": 25}, "notes_on_the_results": {"notes": ["No lower state came from starting with parallel or opposed spins."]}, "run_times": {"relaxation_and_ground_state": ["The learned potential PET-MAD, first guess at the structure, which DFT may not use (12 atoms): 10 s on 4 vCPUs (Intel Xeon).", "r²SCAN single point, 13 runs (12 atoms): from 11 s (120 k-points, light settings) to 53 s (54 k-points, spin-polarised) on 4 vCPUs (AMD EPYC), summing to 6.8 min.", "r²SCAN single point, 8 runs (12 atoms, 120 k-points, spin-polarised, light settings): 15 to 22 s each on 16 vCPUs (AMD EPYC), summing to 2.4 min.", "r²SCAN relaxation (12 atoms, 144 k-points, 8 steps): 24 s on 16 vCPUs (AMD EPYC).", "r²SCAN single point with band energies (12 atoms, 168 k-points, bands at 186 k-points): 33 s on 16 vCPUs (AMD EPYC).", "Together these used 81 vCPU-minutes."]}}